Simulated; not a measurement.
{"formula": "Ba3IrIn2", "space_group": "C2/c", "property": "Bader charges", "method": {"name": "r²SCAN, with Bader's analysis of the density", "program": "our DFT code", "known_error": "In our tests on over 100 crystals, our DFT code's and VASP's mean charges of an element differed by 0.01 e in the median, and by about 0.3 e at most, in perchlorates, where our DFT code's match a calculation with all the electrons."}, "notes": ["A Bader charge is not an oxidation state: in a salt it's usually smaller, and in an alloy it also counts how the atoms share the space.", "Our own script averages the atoms' charges, and gives any maximum of the density on a bond between two like atoms of a non-metal or metalloid to those atoms.", "Electrons between the atoms, as in an electride, count as an atom's unless the density has a maximum there.", "The values leave out spin–orbit coupling."], "structure": {"cell": {"a": 11.602, "b": 10.997, "c": 7.418, "beta": 107.29}, "sites": [["Ba", "4e", 0, 0.0627, 0.25], ["Ba", "8f", 0.1501, 0.3817, 0.0431], ["Ir", "4e", 0, 0.7901, 0.25], ["In", "8f", 0.1589, 0.2851, 0.5773]], "relaxed_in": "r²SCAN", "starting_structure": "a calculated one from the Alexandria database"}, "values": {"mean_charges_e": {"Ba": 1.11, "Ir": -1.71, "In": -0.8}, "mean_basin_volumes_Å3": {"Ba": 33.9, "Ir": 39.3, "In": 42.5}}, "ground_state": {"method": "r²SCAN", "program": "our DFT code", "energy_above_hull_meV_per_atom": 89, "magnetic_order": "none"}, "run_times": {"this_property": ["Our DFT code, r²SCAN single point with Bader charges (12 atoms, 245 k-points): 12 s on 16 vCPUs (AMD EPYC)."]}}